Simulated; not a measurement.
{"film": "amorphous In₂O₃", "defect": "one added H", "method": "Plane-wave PAW DFT in VASP 6.6.1, with the potentials In_d, Ga_d_GW, Zn, O and H, at 450 eV, in a periodic amorphous cell of about 72 metal atoms, made self-consistent at the one k-point (¼, ¼, ¼). Each run begins with a rough one in PBEsol, which in a charged cell gives a BRMIX warning, as it starts from neutral atoms. Every run is a single point at a structure that r²SCAN relaxed in our DFT code, in a cell that a learned potential had quenched. A defect's structure is a minimum from a search about one site. It needn't be the lowest there, nor its charge the stable one. The cell has one defect for about 100 O, and a uniform background cancels any charge. Its O are matched to the perfect film's by the least movement, which also names any vacant site, and a distance from the defect is from the nearest of that site and its H. The O K edge is the absorption of X-rays by one O's 1s electron, in the dipole approximation, as the mean of three polarisations. The cell is made self-consistent, without spin, with a whole 1s electron or half of one taken from that O and from the cell, in the meta-GGA r²SCAN or LAK. With that density held, the empty levels are found at four special k-points. A line's energy is its level, plus the cost in total energy of the whole hole in the same functional, plus one constant for each method, which puts crystalline ZnO's highest peak at 537.6 eV, the median of seven published spectra, which span 1.1 eV. Lines are Gaussians, 1 eV wide at half height, and there are no vibrations or excitations of a second electron. Everything is for 528 to 548 eV. The edge is where the cross-section first reaches 0.25 Mb, the mean energy is weighted by it, and a peak is a maximum that stands out by 3% of the highest. An initial-state shift is the depth of r²SCAN's 1s level with no hole, less the mean in the perfect cell. For that, the levels of the half of the atoms that lie furthest from the defect are aligned with the perfect cell's. The O is the hydroxyl's, or at a vacancy the one within 4 Å whose level the vacancy changes most, up or down. It's compared with the O at the same site of the perfect film. A film's spectrum would be the mean over all its O. The initial-state shifts aren't corrected for the charged defect's periodic images or background. In, Ga and Zn count as bonded to O within 2.65, 2.35 and 2.5 Å, and to H within 2.45, 2.2 and 2.25, and H to O within 1.3.", "film's_making": "The film is modelled by 7 cubic, periodic and stoichiometric cells of 180 atoms, with no surface and no hydrogen of their own. A learned potential cooled each from a melt, at 30 K/ps from 1,900 to 700 K, at no pressure. Most compositions were cooled more slowly, but those like this one then tend to crystallise. 5 more of this film's cells were dropped for beginning to crystallise. r²SCAN relaxed the cells to zero pressure, though a cube keeps a shear stress of about 1 GPa, and aged them: it put a vacancy (neutral, and +2) or a proton at each O, or a hydride beside each metal atom, relaxed, undid that and relaxed again, and kept any form that was over 0.04 eV lower with no O–O or metal–metal bond. A wider search can still find lower ones. A sputtered or ALD film isn't made so, and its structure may differ.", "known_errors": "At three sites in r²SCAN with a whole hole, a 3×3×3 mesh in place of the four k-points changed the cross-section by 1% on average, and moved the edge and peaks by at most 0.1 eV, though a faint peak can come or go. No larger cell was tried, and no second code has repeated a spectrum.", "lab_check": "Six measured peaks of crystalline β-Ga₂O₃, In₂O₃ and Mg(OH)₂ were compared with our nearest ones. On the scale that we had fixed beforehand, from the highest peaks of ZnO and MgO, r²SCAN's with a whole hole were 1.0 eV off on average, or 30% of the peaks' spacing, which misses our bar of 15%. That matched different peaks of MgO, so after seeing the spectra we set the scale here on ZnO alone. On it the miss is 0.5 eV (15%) with a whole hole in either functional, which is no fresh test. Half a hole does as well on the oxides, but gives no separate first peak in the hydroxide. The heights weren't checked, and we found no measured spectrum of a film like these or of a defect.", "series": "O K edges: added H atoms in amorphous In₂O₃", "cell": {"name": "cell 6, site 127", "atoms_with_no_defect": "In72 O108", "side_Å": 13.45, "film's_density_g/cm³": 6.77}, "charge": "+1", "hydrogen_is": "a hydroxyl", "atoms_within_4_Å_of_the_defect_or_described_below,_by_their_numbers_in_this_cell,_xyz_in_Å": "H 180: 0.00 0.00 0.00; O 127: 0.05 -0.10 0.96; O 117: 2.14 0.31 -0.90; In 34: 2.41 -0.40 1.10; In 8: 0.17 1.92 1.87; In 47: -1.80 -0.81 1.86; O 83: 0.18 2.78 -0.02; In 70: 1.84 2.31 -1.20; O 138: 1.93 -2.48 0.81; O 84: -1.82 1.48 -2.33; O 173: 2.25 1.56 1.87; O 118: -1.92 1.40 2.40; O 134: -1.51 -2.95 0.90; O 76: 1.45 -2.08 -2.40; O 179: -3.31 -1.06 0.41; O 163: -2.09 -1.30 -2.54; O 140: -0.62 -1.89 3.26; In 50: -2.63 -2.60 -0.93; In 35: 0.28 -3.51 1.77", "about_this_form": ["This form is a minimum in r²SCAN, but not in HSE06. Relaxing it in HSE06 in our DFT code led to another structure, with a move of 0.6 Å. All values here, HSE06's included, are at r²SCAN's structure.", "A wider search in r²SCAN has since found a lower form at this site and charge."], "O": "atom 127", "is": "a hydroxyl's O", "neighbours_(and_how_many_O_each_metal_has)": "In at 2.17 Å (6 O), In at 2.21 Å (5 O), In at 2.38 Å (6 O); H at 0.971 Å", "from_the_defect_Å": 0.97, "in_the_perfect_film": "In at 2.05 Å (6 O), In at 2.05 Å (5 O), In at 2.15 Å (6 O)", "moved_from_there_Å": 0.29, "initial-state_shift_in_r²SCAN_eV": 1.17, "of_which_the_change_from_the_perfect_film_eV": 1.88, "absorption_in_the_perfect_film": {"cross-section_in_Mb_at_every_0.5_eV_from_528_eV": {"r²SCAN, whole hole": "0.00 0.00 0.00 0.02 0.06 0.13 0.22 0.36 0.57 0.73 0.79 0.80 0.67 0.48 0.40 0.47 0.59 0.68 0.83 0.94 0.87 0.72 0.70 0.65 0.53 0.45 0.45 0.44 0.44 0.46 0.45 0.39 0.34 0.33 0.35 0.34 0.30 0.26 0.27 0.30 0.32", "r²SCAN, half a hole": "0.00 0.00 0.02 0.05 0.09 0.16 0.25 0.39 0.53 0.67 0.88 0.94 0.74 0.51 0.47 0.53 0.59 0.72 0.92 1.01 0.93 0.96 0.97 0.83 0.67 0.62 0.59 0.59 0.60 0.57 0.51 0.45 0.42 0.43 0.43 0.38 0.32 0.31 0.34 0.36 0.33", "LAK, whole hole": "0.00 0.00 0.00 0.02 0.07 0.14 0.23 0.37 0.58 0.72 0.77 0.77 0.65 0.49 0.43 0.50 0.57 0.66 0.79 0.88 0.80 0.67 0.66 0.62 0.50 0.42 0.43 0.45 0.45 0.48 0.45 0.38 0.33 0.32 0.33 0.31 0.27 0.25 0.26 0.29 0.31"}, "peaks_in_eV_(and_Mb)": {"r²SCAN, whole hole": "533.3 (0.81), 537.6 (0.95), 542.6 (0.46)", "r²SCAN, half a hole": "533.3 (0.96), 537.4 (1.01), 538.8 (0.98)", "LAK, whole hole": "533.3 (0.79), 537.5 (0.88), 542.6 (0.48)"}, "edge_eV": {"r²SCAN, whole hole": 531.13, "r²SCAN, half a hole": 531.01, "LAK, whole hole": 531.09}, "mean_energy_eV": {"r²SCAN, whole hole": 538.3, "r²SCAN, half a hole": 538.51, "LAK, whole hole": 538.23}}, "absorption_with_the_defect": {"cross-section_in_Mb_at_every_0.5_eV_from_528_eV": {"r²SCAN, whole hole": "0.00 0.00 0.00 0.00 0.00 0.00 0.00 0.00 0.01 0.04 0.11 0.21 0.41 0.80 1.24 1.61 1.61 1.03 0.63 0.58 0.64 0.75 0.88 0.91 0.85 0.73 0.61 0.56 0.50 0.44 0.41 0.44 0.49 0.51 0.47 0.40 0.35 0.34 0.34 0.33 0.29", "r²SCAN, half a hole": "0.00 0.00 0.00 0.00 0.00 0.00 0.00 0.01 0.03 0.06 0.12 0.20 0.33 0.49 0.67 0.87 1.08 1.14 1.00 0.84 0.75 0.87 1.08 1.16 1.10 0.95 0.89 0.79 0.68 0.60 0.57 0.56 0.60 0.65 0.58 0.48 0.46 0.47 0.45 0.38 0.32", "LAK, whole hole": "0.00 0.00 0.00 0.00 0.00 0.00 0.00 0.00 0.02 0.05 0.12 0.24 0.49 0.96 1.39 1.53 1.37 0.89 0.59 0.57 0.64 0.73 0.82 0.83 0.79 0.72 0.60 0.55 0.51 0.45 0.42 0.46 0.53 0.53 0.46 0.39 0.34 0.33 0.32 0.30 0.27"}, "peaks_in_eV_(and_Mb)": {"r²SCAN, whole hole": "535.7 (1.69), 539.3 (0.92), 544.4 (0.51)", "r²SCAN, half a hole": "536.3 (1.15), 539.5 (1.16), 544.5 (0.65)", "LAK, whole hole": "535.5 (1.53), 539.2 (0.84), 544.2 (0.54)"}, "edge_eV": {"r²SCAN, whole hole": 533.64, "r²SCAN, half a hole": 533.73, "LAK, whole hole": 533.53}, "mean_energy_eV": {"r²SCAN, whole hole": 539.28, "r²SCAN, half a hole": 540.02, "LAK, whole hole": 539.22}}, "change_from_the_perfect_film_eV": {"edge": {"r²SCAN, whole hole": 2.5, "r²SCAN, half a hole": 2.72, "LAK, whole hole": 2.44}, "mean energy": {"r²SCAN, whole hole": 0.97, "r²SCAN, half a hole": 1.51, "LAK, whole hole": 0.99}}, "run_times": ["r²SCAN ground state, with core levels and field gradients, in VASP, 2 runs (180 to 181 atoms): 550 to 645 s each on 16 vCPUs (AMD EPYC, Intel Xeon).", "r²SCAN single point with a core hole, and its absorption at that density, in VASP, 2 runs (180 to 181 atoms): 2,150 to 2,321 s each on 16 vCPUs (Intel Xeon).", "r²SCAN single point with half a core hole, and its absorption at that density, in VASP, 2 runs (180 to 181 atoms): 2,632 to 2,714 s each on 16 vCPUs (AMD EPYC).", "LAK single point with a core hole, and its absorption at that density, in VASP, 2 runs (180 to 181 atoms): 1,595 to 2,612 s each on 16 vCPUs (Intel Xeon).", "LAK ground state, with core levels and field gradients, in VASP, 2 runs (180 to 181 atoms): 778 to 957 s each on 16 vCPUs (AMD EPYC)."]}